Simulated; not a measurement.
{"formula": "CrPaSiO6", "space_group": "P-31c", "property": "Bader charges", "method": {"name": "r²SCAN+U (U = 1 eV on Cr), with Bader's analysis of the density", "program": "our DFT code", "known_error": "In our tests on over 100 crystals, our DFT code's and VASP's mean charges of an element differed by 0.01 e in the median, and by about 0.3 e at most, in perchlorates, where our DFT code's match a calculation with all the electrons."}, "notes": ["A Bader charge is not an oxidation state: in a salt it's usually smaller, and in an alloy it also counts how the atoms share the space.", "Our own script averages the atoms' charges, and gives any maximum of the density on a bond between two like atoms of a non-metal or metalloid to those atoms.", "The values leave out spin–orbit coupling.", "The remaining notes are on the crystal's structure and ground state.", "Few compounds of Pa have been made, so a missing competing phase is likelier than usual.", "In our tests on oxides, the gap in r²SCAN with a U missed measured ones by 0.5 eV on average, and was about as often too wide as too narrow.", "r²SCAN+U can choose the wrong magnetic order, or give one to a crystal that really has none."], "values": {"mean_charges_e": {"Cr": 1.94, "Pa": 2.99, "Si": 3.31, "O": -1.37}, "mean_basin_volumes_Å3": {"Cr": 8.3, "Pa": 15.2, "Si": 2.6, "O": 11.6}}, "structure": {"cell": {"a": 5.149, "c": 8.323}, "sites": [["Cr", "2b", 0, 0, 0], ["Pa", "2c", "1/3", "2/3", 0.25], ["Si", "2d", "2/3", "1/3", 0.25], ["O", "12i", 0.0553, 0.365, 0.6285]], "relaxed_in": "r²SCAN+U (U = 1 eV on Cr)", "starting_structure": "a calculated one from the Alexandria database"}, "ground_state": {"method": "r²SCAN+U", "program": "our DFT code", "energy_above_hull_meV_per_atom": 321, "magnetic_order": "antiferromagnetic"}, "run_times": {"this_property": ["Our DFT code, r²SCAN+U single point with Bader charges (18 atoms, 245 k-points, spin-polarised): 28 s on 16 vCPUs (Intel Xeon)."]}}